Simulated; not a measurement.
{"formula": "CaY2Se3", "space_group": "Immm", "property": "band gap", "method": {"name": "HSE06, without phonons or spin–orbit coupling", "program": "dft", "known_error": "In our tests HSE06 closed several narrow gaps, of up to 0.3 eV, and an optical one of 0.75 eV. A zero can also be false where the real crystal has a lower symmetry."}, "notes": ["The calculation keeps the crystal's symmetry, so it could miss a gap that needs orbitals or charges to order, or atoms to pair."], "values": {"band_gap_eV": 0.0}, "structure": {"cell": {"a": 4.087, "b": 5.796, "c": 12.345}, "sites": [["Ca", "2a", 0, 0, 0], ["Y", "4i", 0, 0, 0.3347], ["Se", "2d", 0.5, 0, 0.5], ["Se", "4j", 0.5, 0, 0.1675]], "relaxed_in": "r²SCAN", "starting_structure": "a calculated one from the Alexandria database"}, "ground_state": {"method": "r²SCAN", "program": "dft", "energy_above_hull_meV_per_atom": 18, "band_gap_eV": 0.0, "magnetic_order": "none"}, "notes_on_the_results": {"notes": ["The remaining notes are on the crystal's structure and ground state.", "The crystal lies 18 meV per atom above another structure of this formula, one from OQMD in space group P-3m1."]}, "run_times": {"this_property": ["HSE06 single point with band energies (6 atoms, 135 k-points, bands at 9 k-points): 20 s on 16 vCPUs (AMD EPYC)."]}}